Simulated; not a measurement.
{"formula": "Pt(IO3)4", "space_group": "P-1", "property": "relaxed structure and formation energy", "method": {"name": "r²SCAN+rVV10", "program": "dft", "known_error": "On layered crystals in our tests, it missed measured formation enthalpies by 0.08 eV per atom and volumes by 1.9% on average. Its competing phases and elements may have used any of our builds. Put on one zero, their energies agreed within 0.13 meV per atom in nine of ten, but about one magnetic run in fifty ended in another state."}, "notes": ["A learned potential took the relaxation's first steps, and DFT finished it. No distortion of lower symmetry was looked for, except any that an order of spins or orbitals brings, so the crystal may be unstable against one.", "The values with spin–orbit coupling rest on a further run, with no atom moved. All the others leave it out.", "The hull is built from a list of measured and predicted phases of these elements, in the same method. Most of those were relaxed by a learned potential and then loosely by DFT, which in a few left the potential's cell as it was.", "In our tests the cohesive energies of 22 transition metals missed by 0.4 eV per atom on average, and a compound carries its elements' errors in proportion.", "A label such as I1 counts that element's sites, in the structure's order.", "The formation energy is relative to fcc Pt, solid I₂ and O₂ molecules.", "Our list of phases has no other structure of this formula, so none was compared.", "In our tests on compounds of Rh, Ir, Pd, Pt or Au with oxygen or a halogen, the gap in r²SCAN+rVV10 was typically 30 to 50% narrower than HSE06's, which may itself be too wide."], "structure": {"cell": {"a": 4.718, "b": 6.434, "c": 8.215, "alpha": 86.18, "beta": 87.72, "gamma": 89.06}, "sites": [["Pt", "1a", 0, 0, 0], ["I", "2i", 0.0126, 0.2968, 0.6557], ["I", "2i", 0.4934, 0.2213, 0.2474], ["O", "2i", 0.1797, 0.2322, 0.8576], ["O", "2i", 0.1851, 0.55, 0.6189], ["O", "2i", 0.1773, 0.0502, 0.2102], ["O", "2i", 0.2681, 0.1487, 0.5388], ["O", "2i", 0.318, 0.8026, 0.9541], ["O", "2i", 0.324, 0.4588, 0.1863]], "relaxed_in": "r²SCAN+rVV10", "before_relaxation": {"source": "a guess, made by putting other elements into another crystal's structure, and relaxing or resizing it with learned potentials", "space_group": "P-1", "cell": {"a": 4.933, "b": 6.281, "c": 8.268, "alpha": 87.8, "beta": 87.95, "gamma": 89.95}, "sites": [["Pt", "1a", 0, 0, 0], ["I", "2i", 0.017, 0.2947, 0.6592], ["I", "2i", 0.4931, 0.2211, 0.2528], ["O", "2i", 0.1657, 0.2459, 0.865], ["O", "2i", 0.179, 0.559, 0.6222], ["O", "2i", 0.1871, 0.0432, 0.2063], ["O", "2i", 0.2665, 0.1365, 0.5482], ["O", "2i", 0.308, 0.8017, 0.9437], ["O", "2i", 0.3356, 0.466, 0.1934]]}}, "values": {"formation_energy_eV_per_atom": -0.344, "energy_above_hull_meV_per_atom": 13, "cohesive_energy_eV_per_atom": 3.06, "band_gap_eV": 2.22, "gap_is_direct": false, "least_direct_gap_eV": 2.33, "density_g_per_cm3": 5.98, "volume_Å3_per_atom": 14.62, "magnetic_order": "none", "formation_energy_with_spin_orbit_eV_per_atom": -0.336, "band_gap_with_spin_orbit_eV": 2.17, "least_direct_gap_with_spin_orbit_eV": 2.27, "dimensions_of_bonding": 2, "is_polar": false, "nearest_neighbours_Å": {"I–O": 1.77, "Pt–O": 1.99}, "neighbours": {"Pt": "6 O (2 at 1.99, 2 at 2.00 and 2 at 2.01 Å) [PtO₆ octahedron, angles 81 to 99°]", "I1": "3 O (1 at 1.81, 1 at 1.83 and 1 at 1.88 Å) [IO₃ trigonal pyramid]", "I2": "4 O (3 at 1.77 to 1.91 and 1 at 2.47 Å) [IO₃ trigonal pyramid]", "O1, O3 and O5": "1 I at 1.86 to 1.91 Å and 1 Pt at 1.99 to 2.01 Å (I–O–Pt 116 to 129°)", "O2": "2 I at 1.83 and 2.47 Å (140° apart)", "O4 and O6": "1 I at 1.77 to 1.81 Å"}, "lowest_mixture_of_other_formulas": [{"formula": "I2O5", "space_group": "P2_1/c", "share_of_atoms": 0.824, "formation_energy_eV_per_atom": -0.289, "structure_is_from": "the Materials Project"}, {"formula": "PtO2", "space_group": "Pnnm", "share_of_atoms": 0.176, "formation_energy_eV_per_atom": -0.671, "structure_is_from": "the Materials Project"}], "energy_above_that_mixture_meV_per_atom": 13}, "notes_on_the_results": {"notes": ["Through its 6 O, Pt shares corners with 6 I. Through its 3 O, I1 shares corners with 1 Pt and 1 I (I–O–I 140°). Through its 4 O, I2 shares corners with 2 Pt and 1 I (I–O–I 140°).", "The strongest bonds, judged by their lengths, form layers, and the shortest contact between those is I–O at 2.60 Å.", "No moments survive from a start with parallel spins.", "The band gap is indirect, from a point near k = (−0.48, 0.34, 0.11) to the zone-boundary point k = (0, 0, 0.5). The least direct gap lies at the zone-boundary point k = (0.5, 0.5, 0.5). Here k is in the reciprocal axes of the conventional cell."]}, "run_times": {"relaxation_and_ground_state": ["The learned potential PET-MAD, first guess at the structure, which DFT may not use (17 atoms): 13 s on 4 vCPUs (Intel Xeon).", "r²SCAN+rVV10 single point (17 atoms, 40 k-points, spin-polarised): 19 s on 16 vCPUs (Intel Xeon).", "r²SCAN+rVV10 single point (17 atoms, 30 k-points): 17 s on 4 vCPUs (Intel Xeon).", "r²SCAN+rVV10 relaxation, 2 runs (17 atoms): 18 s (40 k-points, 12 steps) and 18 s (160 k-points, 2 steps) on 16 vCPUs (Intel Xeon).", "r²SCAN+rVV10 single point with band energies, 3 runs (17 atoms, 40 k-points): from 7 s (bands at 15 k-points) to 20 s (bands at 155 k-points) on 16 vCPUs (Intel Xeon), summing to 39 s.", "r²SCAN+rVV10+SOC single point with band energies (17 atoms, 30 k-points, bands at 14 k-points): 31 s on 16 vCPUs (Intel Xeon).", "Together these used 35 vCPU-minutes."]}}